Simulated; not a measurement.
{"formula": "PdZn", "space_group": "P4/mmm", "property": "plasma frequency and Fermi velocity", "method": {"name": "r²SCAN", "program": "The DFT code and BoltzTraP2 26.3.1", "known_error": "In our tests on 28 metals, its plasma frequencies missed the measured ones by 13% in the median and were mostly too high, most of all in the magnets Fe and FeSn, at 1.7 and 2.6 times the measured."}, "notes": ["BoltzTraP2 interpolated the bands from 605 irreducible k-points. The sums over the Fermi surface are at 300 K, without spin–orbit coupling. The plasma frequency is Drude's, unscreened. All electrons are taken to have one mean free path λ, which isn't calculated. Correlations that make electrons heavier are left out."], "caution": "The crystal's structure or ground state is in some doubt; see the notes after the results.", "structure": {"cell": {"a": 2.885, "c": 3.346}, "sites": [["Pd", "1a", 0, 0, 0], ["Zn", "1d", 0.5, 0.5, 0.5]], "relaxed_in": "r²SCAN", "starting_structure": "a measured one from the Crystallography Open Database"}, "values": {"plasma_frequency_eV": 7.45, "rms_fermi_velocity_1e5_m_per_s": 12.1, "resistivity_times_mean_free_path_1e-16_ohm_m2": 10.9, "lowest_plasma_frequency_eV": 6.36, "highest_plasma_frequency_eV": 9.26, "resistivity_times_mean_free_path_along_best_axis_1e-16_ohm_m2": 7.24, "resistivity_times_mean_free_path_along_worst_axis_1e-16_ohm_m2": 14.7}, "ground_state": {"method": "r²SCAN", "program": "dft", "energy_above_hull_meV_per_atom": 0, "magnetic_order": "none"}, "notes_on_the_results": {"notes": ["The plasma frequency is 6.36 eV in the ab plane and 9.26 along c, with a root mean square of 7.45.", "The resistivity times λ is 14.7 × 10⁻¹⁶ Ω m² in the ab plane and 7.24 along c, with a harmonic mean of 10.9.", "The remaining notes are on the crystal's structure and ground state.", "Learned potentials relaxed some other structures of this formula and put them higher, and DFT didn't calculate them, so one may still be lower."]}, "run_times": {"this_property": ["r²SCAN single point with band energies, 3 runs (2 atoms, 1,536 k-points): from 3 s (bands at 245 k-points) to 5 s (bands at 320 k-points) on 4 vCPUs, summing to 12 s.", "BoltzTraP2, band interpolation and Boltzmann transport, 2 runs (2 atoms, 2 bands): 5 s (245 irreducible k-points) and 6 s (605 irreducible k-points) on 4 vCPUs (AMD EPYC).", "Together these used 92 vCPU-seconds."]}}